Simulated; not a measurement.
{"formula": "MgIrPdSn", "space_group": "F-43m", "property": "relaxed structure and formation energy", "method": {"name": "r²SCAN", "program": "our DFT code", "known_error": "On alloys and other crystals with few anions or none in our tests, it missed measured formation enthalpies by 0.05 eV per atom and volumes by 1.5% on average. Its competing phases and elements may have used any of our builds. Put on one zero, their energies agreed within 0.13 meV per atom in nine of ten, but about one magnetic run in fifty ended in another state."}, "notes": ["A learned potential took the relaxation's first steps, and DFT finished it. No distortion of lower symmetry was looked for, except any that an order of spins or orbitals brings, so the crystal may be unstable against one.", "The values with spin–orbit coupling rest on a further run, with no atom moved. All the others leave it out. In our tests on six compounds, our DFT code and VASP differed by 0.01 eV per atom on average in the coupling's effect on the formation energy.", "The hull is built from a list of measured and predicted phases of these elements, in the same method. Most of those were relaxed by a learned potential and then loosely by DFT, which in a few left the potential's cell as it was.", "In our tests the cohesive energies of 22 transition metals missed by 0.4 eV per atom on average, and a compound carries its elements' errors in proportion.", "The states at the Fermi level are averaged over about 0.1 eV.", "Our list of phases has no other structure of this formula, so none was compared.", "r²SCAN puts grey tin, the reference for Sn, about 0.1 eV per atom too far below white tin, the metal (against the real difference in Mehl et al., arXiv:2010.07168). So a metal's formation energy can be about 0.1 eV too high for each Sn atom, as our fit to measured intermetallics also finds, with a wide scatter. That changes its energy above the hull only where elemental Sn is a competing phase."], "caution": "Some of these results are doubtful; see the notes after them.", "structure": {"cell": {"a": 6.378}, "sites": [["Mg", "4a", 0, 0, 0], ["Ir", "4c", 0.25, 0.25, 0.25], ["Pd", "4d", 0.75, 0.75, 0.75], ["Sn", "4b", 0.5, 0.5, 0.5]], "relaxed_in": "r²SCAN", "before_relaxation": {"source": "a calculated one from the Alexandria database", "space_group": "F-43m", "cell": {"a": 6.432}, "sites": [["Mg", "4a", 0, 0, 0], ["Ir", "4c", 0.25, 0.25, 0.25], ["Pd", "4d", 0.75, 0.75, 0.75], ["Sn", "4b", 0.5, 0.5, 0.5]]}}, "values": {"formation_energy_eV_per_atom": -0.483, "energy_above_hull_meV_per_atom": 41, "cohesive_energy_eV_per_atom": 4.53, "band_gap_eV": 0.0, "states_at_fermi_level_per_eV_per_atom": 0.46, "unenhanced_sommerfeld_coefficient_mJ_per_K2_per_mol_of_atoms": 1.1, "density_g_per_cm3": 11.31, "volume_Å3_per_atom": 16.22, "magnetic_order": "none", "formation_energy_with_spin_orbit_eV_per_atom": -0.463, "band_gap_with_spin_orbit_eV": 0.0, "states_at_fermi_level_with_spin_orbit_per_eV_per_atom": 0.47, "dimensions_of_bonding": 3, "is_polar": false, "nearest_neighbours_Å": {"Ir–Sn": 2.76, "Mg–Ir": 2.76, "Mg–Pd": 2.76}, "neighbours": {"Mg": "4 Ir at 2.76 Å, 4 Pd at 2.76 Å and 6 Sn at 3.19 Å", "Ir": "4 Mg at 2.76 Å, 4 Sn at 2.76 Å and 6 Pd at 3.19 Å", "Pd": "4 Mg at 2.76 Å, 4 Sn at 2.76 Å and 6 Ir at 3.19 Å", "Sn": "4 Ir at 2.76 Å, 4 Pd at 2.76 Å and 6 Mg at 3.19 Å"}, "lowest_mixture_of_other_formulas": [{"formula": "MgPd2Sn", "space_group": "Fm-3m", "share_of_atoms": 0.5, "formation_energy_eV_per_atom": -0.666, "structure_is_from": "the Materials Project"}, {"formula": "Mg2Ir3Sn", "space_group": "P-3m1", "share_of_atoms": 0.375, "formation_energy_eV_per_atom": -0.427, "structure_is_by_analogy": true}, {"formula": "IrSn", "space_group": "P6_3/mmc", "share_of_atoms": 0.125, "formation_energy_eV_per_atom": -0.253, "structure_is_from": "the Materials Project"}], "energy_above_that_mixture_meV_per_atom": 41}, "notes_on_the_results": {"notes": ["In a separate calculation of its elastic constants at 0 K, a strain lowered the structure's energy, so it came out mechanically unstable. These values are for it undistorted.", "The formation energy is relative to hcp Mg, fcc Ir, fcc Pd (ferromagnetic in r²SCAN, unlike the real metal; the moments lower that metal by about 10 meV per Pd atom) and grey Sn.", "No lower state came from starting with parallel or opposed spins."]}, "run_times": {"relaxation_and_ground_state": ["The learned potential PET-MAD, first guess at the structure, which DFT may not use (4 atoms): 13 s on 4 vCPUs (Intel Xeon).", "Our DFT code, r²SCAN single point, 12 runs: from 5 s (4 atoms, 8×8×8 k-mesh, light settings) to 20 s (8 atoms, 256 k-points, spin-polarised, light settings) on 4 vCPUs (AMD EPYC), summing to 2.2 min.", "Our DFT code, r²SCAN relaxation, 2 runs (4 atoms, 4 steps): 8 s (8×8×8 k-mesh) and 18 s (15×15×15 k-mesh) on 4 vCPUs (AMD EPYC).", "Our DFT code, r²SCAN single point with band energies (4 atoms, 9×9×9 k-mesh, bands at 132 k-points): 12 s on 4 vCPUs (AMD EPYC).", "Our DFT code, r²SCAN single point with density of states (4 atoms, 13×13×13 k-mesh): 12 s on 4 vCPUs (AMD EPYC).", "Our DFT code, r²SCAN+SOC single point with density of states (4 atoms, 13×13×13 k-mesh): 15 s on 16 vCPUs (AMD EPYC).", "Together these used 17 vCPU-minutes."]}}